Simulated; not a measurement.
{"formula": "V3CoNi12", "space_group": "P4/mmm", "property": "relaxed structure and formation energy", "method": {"name": "r²SCAN", "program": "dft", "known_error": "On magnetic metals in our tests, it missed measured formation enthalpies by 0.08 eV per atom and volumes by 2% on average. Its competing phases and elements may have used any of our builds. Put on one zero, their energies agreed within 0.13 meV per atom in nine of ten, but about one magnetic run in fifty ended in another state."}, "notes": ["A learned potential took the relaxation's first steps, and DFT finished it. No distortion of lower symmetry was looked for, except any that an order of spins or orbitals brings, so the crystal may be unstable against one.", "The hull is built from a list of measured and predicted phases of these elements, in the same method. Most of those were relaxed by a learned potential and then loosely by DFT, which in a few left the potential's cell as it was.", "In our tests the cohesive energies of 22 transition metals missed by 0.4 eV per atom on average, and a compound carries its elements' errors in proportion.", "The states at the Fermi level are averaged over about 0.1 eV.", "A label such as V1 counts that element's sites, in the structure's order.", "The formation energy is relative to bcc V, ferromagnetic fcc Co (lower in r²SCAN than its usual form) and ferromagnetic fcc Ni.", "Our list of phases has no other structure of this formula, so none was compared.", "r²SCAN puts the magnetic metals Cr, Fe and Co too low in energy beside many of their compounds, so one that has been made can seem unstable, most of all where that element is among its competing phases. In our tests, the formation energies of CoSb, Co₂P, Zr₂Co, HfCo₂, FeGe, FeSi and Cr₃Si lay about 0.1 to 0.2 eV per atom above measured ones, but those of Pt's alloys with Cr or Fe (CrPt₃, FePt, FePt₃ and Fe₃Pt) lay about as far below.", "r²SCAN can give a metal moments that are too large, or that the real one lacks, and can choose the wrong order."], "caution": "Some of these results are doubtful; see the notes after them.", "structure": {"cell": {"a": 3.516, "c": 14.049}, "sites": [["V", "1a", 0, 0, 0], ["V", "2g", 0, 0, 0.2562], ["Co", "1b", 0, 0, 0.5], ["Ni", "1c", 0.5, 0.5, 0], ["Ni", "1d", 0.5, 0.5, 0.5], ["Ni", "2h", 0.5, 0.5, 0.2487], ["Ni", "4i", 0, 0.5, 0.1257], ["Ni", "4i", 0, 0.5, 0.3733]], "relaxed_in": "r²SCAN", "before_relaxation": {"source": "a calculated one from the Alexandria database", "space_group": "P4/mmm", "cell": {"a": 3.552, "c": 14.19}, "sites": [["V", "1a", 0, 0, 0], ["V", "2g", 0, 0, 0.256], ["Co", "1b", 0, 0, 0.5], ["Ni", "1c", 0.5, 0.5, 0], ["Ni", "1d", 0.5, 0.5, 0.5], ["Ni", "2h", 0.5, 0.5, 0.2494], ["Ni", "4i", 0, 0.5, 0.1253], ["Ni", "4i", 0, 0.5, 0.3744]]}}, "values": {"formation_energy_eV_per_atom": -0.124, "energy_above_hull_meV_per_atom": 47, "cohesive_energy_eV_per_atom": 4.78, "band_gap_eV": 0.0, "states_at_fermi_level_per_eV_per_atom": 0.68, "unenhanced_sommerfeld_coefficient_mJ_per_K2_per_mol_of_atoms": 1.61, "density_g_per_cm3": 8.76, "volume_Å3_per_atom": 10.86, "magnetic_order": "ferrimagnetic", "kind_of_order_is_decided_in_this_method": false, "net_moment_μB_per_formula_unit": 1.68, "dimensions_of_bonding": 3, "is_polar": false, "nearest_neighbours_Å": {"V–Ni": 2.41, "Ni–Ni": 2.47, "Co–Ni": 2.49}, "neighbours": {"V1 and V2": "12 Ni at 2.41 to 2.54 Å [cuboctahedron]", "Co": "12 Ni (4 at 2.49 and 8 at 2.50 Å) [cuboctahedron]", "Ni1 and Ni3": "4 V at 2.49 Å and 8 Ni at 2.47 to 2.49 Å [cuboctahedron]", "Ni2": "4 Co at 2.49 Å and 8 Ni at 2.50 Å [cuboctahedron]", "Ni4": "8 Ni (2 at 2.47 and 6 at 2.49 Å) and 4 V (2 at 2.49 and 2 at 2.54 Å) [cuboctahedron]", "Ni5": "2 V at 2.41 Å, 8 Ni (2 at 2.48, 4 at 2.49 and 2 at 2.50 Å) and 2 Co at 2.50 Å [cuboctahedron]"}, "shortest_distances_of_other_pairs_Å": {"V–Co": 3.43, "V–V": 3.52, "Co–Co": 3.52}, "lowest_mixture_of_other_formulas": [{"formula": "VNi3", "space_group": "I4/mmm", "share_of_atoms": 0.75, "formation_energy_eV_per_atom": -0.223, "structure_is_from": "the Materials Project"}, {"formula": "CoNi8", "space_group": "I4/mmm", "share_of_atoms": 0.161, "formation_energy_eV_per_atom": -0.007, "structure_is_from": "Alexandria"}, {"formula": "CoNi", "space_group": "Pmma", "share_of_atoms": 0.089, "formation_energy_eV_per_atom": -0.024, "structure_is_from": "our own calculations"}], "energy_above_that_mixture_meV_per_atom": 47}, "notes_on_the_results": {"notes": ["The magnetic order is undecided, since the lowest states are too close to rank with confidence."]}, "run_times": {"relaxation_and_ground_state": ["The learned potential PET-OMat, first guess at the structure, which DFT may not use (16 atoms): 8 s on 4 vCPUs (Intel Xeon).", "r²SCAN single point, 7 runs (16 atoms): from 9 s (196 k-points, light settings) to 25 s (256 k-points, spin-polarised, light settings) on 4 vCPUs (AMD EPYC), summing to 2.1 min.", "r²SCAN single point, 14 runs (spin-polarised): from 14 s (32 atoms, 100 k-points, light settings) to 6.2 min (64 atoms, 392 k-points) on 16 vCPUs, summing to 22 min.", "r²SCAN relaxation, 2 runs (spin-polarised, 5 steps): 33 s (16 atoms, 256 k-points) and 3.3 min (64 atoms, 64 k-points) on 16 vCPUs (Intel Xeon).", "r²SCAN single point (32 atoms, 128 k-points, spin-polarised, light settings): 44 s on 16 vCPUs (AMD EPYC).", "r²SCAN single point with band energies (16 atoms, 1,568 k-points, bands at 141 k-points, spin-polarised): 69 s on 16 vCPUs (Intel Xeon).", "Together these used 7.6 vCPU-hours."]}}